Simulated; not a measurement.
{"material": "amorphous LaAlO₃", "defect": "As in place of Al", "method": "These results are calculated by density functional theory, in the hybrid HSE06 unless a key names another functional. The film is modelled by 6 periodic cells, with no surface, which were chosen from 8 for a low energy and a wide gap. First the learned potential PET-MAD-S 1.6 quenched them from the melt at about 60 K/ps, with springs to keep hot anions from pairing. r²SCAN then aged each by keeping whichever of over 100 local disturbances lowered it, and r²SCAN+rVV10 relaxed it to zero stress. Plain r²SCAN then relaxed its atoms once more. Each site is a random Al atom of a cell. The film only relaxes about the defect, and isn't melted or annealed with it, so an impurity that was there during growth may be bonded otherwise. Our plane-wave PAW DFT code relaxed each charge at fixed volume and spin, first in r²SCAN (500 eV) from distorted starts and from the neighbouring charges' structures, and then in HSE06 (450 eV) from the best of those, at the k-point (¼, ¼, ¼), with Γ too for the band edges. Spin–orbit coupling and zero-point motion are left out. Charged cells have Kumagai and Oba's correction, and vertical levels that of Gake et al., both in our own code, with the film's dielectric constants from perturbation theory in r²SCAN, at Γ in one to three of its cells.", "known_error": "In our tests, mostly on vacancies, H and main-group guests in oxides and nitrides, a site's thermodynamic level in HSE06 moved by 0.05 eV in VASP at the same structures (root mean square), by 0.2 in a cell four times as large, and by 0.2 with 60% more starts, which moved a mean of six sites by 0.1. Most hardly moved, and a few by 1 eV or more. Those starts moved HSE06's vertical levels by 0.4 eV, and formation energies in both HSE06 and r²SCAN by 0.2, apart from two sites in Si₃N₄. Where we compared them, HSE06's gaps of such cells lay from about 1.5 eV under measured ones (SiO₂ and AlN) to about 1 over (Nb₂O₅), so whether a level near an edge is in a real film's gap isn't settled.", "check_against_measurements": "In HSE06, eleven vertical levels in amorphous oxides were 0.9 eV from measured absorption, photoemission and detrapping energies (root mean square), which misses our bar of 0.6, though an absorption also has the attraction that these leave out. The error in a change was 1.2 eV, against 2.1 for predicting none. HSE06's thermodynamic levels in two silicate glasses failed against redox potentials in melts: under 80% of pairs were in order, and changes were worse than predicting none. A melt compensates each charge and these cells don't, and the errors follow the defect's charge, by about 1 eV for each unit.", "definitions": "A level is the Fermi level at which two relaxed charges are equal in energy, whatever barrier lies between them. A vertical level keeps the atoms of its first charge, and has no attraction between electron and hole. Each method's edges are its own highest filled and lowest empty levels of the same cell with nothing added. They can be tail states, and they and the film's own traps can lie on the miscoordinated atoms that a fast quench leaves. U is the level at which a charge gains an electron less that at which it loses one. It is given only at sites where every carrier is on or beside the defect, and the spin on the As changes in both steps with no bond between anions made or broken, so its mean needn't be the difference of the mean levels. A carrier counts as spread if under about half of it lies in a sphere of 15 atoms' volume. So small a cell can't hold a shallow, hydrogen-like state. A state with no unpaired electron is spin-restricted. Each method has its own state of each charge, which is the lowest that it found, except that one with a spread carrier has to be 0.7 eV lower to count, and one with a carrier trapped elsewhere 0.5 eV. Charges that weren't tried can be lower, as the film itself can trap further carriers. A bond is any contact within 0.45 Å of the covalent radii's sum that no third atom bridges at over 80°. Formation energies have the Fermi level at the method's own valence edge, and exchange atoms with black As and fcc Al. They leave out what the glass itself gained, where undoing the defect shows a gain. If the As held all the change, its formal valence would be the charge plus 3. An atom's spin or share is that in its Voronoi cell.", "charges_tried": ["+2", "+1", "0", "−1"], "site": "6 of 6", "place_angstrom": [5.57, 4.39, 4.13], "bonds_of_the_Al_that_was_there_in_r2scan": "O at 1.75, O at 1.75, O at 1.77, O at 1.80 Å", "the_host_cells_atoms_by_number_of_bonds_in_r2scan": {"Al": {"4": 16, "5": 5}, "La": {"6": 9, "7": 7, "8": 5}, "O": {"3": 21, "4": 41, "5": 1}}, "structure_before_relaxing_made_from_the_r2scan_host": {"lattice_angstrom": [[11.279, -0.109, -0.594], [-0.114, 11.239, 0.121], [-0.589, 0.108, 11.997]], "positions_angstrom": {"Al1": [9.94, 8.57, 10.46], "Al2": [1.31, 3.86, 5.98], "Al3": [10.45, 3.43, 3.3], "Al4": [5.85, 9.24, 1.19], "Al5": [0.14, 8.69, 5.21], "Al6": [9.59, 3.07, 6.33], "Al7": [3.1, 6.09, 8.29], "Al8": [7.46, 5.96, 12.18], "Al9": [9.51, 1.26, 1.74], "Al10": [6.97, 2.63, 9.95], "Al11": [7.73, 1.95, 4.01], "Al12": [1.02, 6.56, 10.64], "Al13": [4.09, 8.03, -1.28], "Al14": [3.2, 5.83, 5.51], "Al15": [6.9, 6.48, 2.33], "Al16": [8.65, 10.23, 0.07], "Al17": [3.39, 0.26, 1.31], "Al18": [0.38, 6.06, 7.49], "Al19": [2.9, 1.43, 7.67], "Al20": [5.07, 5.32, 10.15], "La21": [3.29, 6.24, 1.86], "La22": [3.0, 9.24, 7.44], "La23": [2.47, 3.36, 10.62], "La24": [6.49, 8.39, 9.4], "La25": [5.67, 3.47, 7.23], "La26": [9.36, 8.52, 7.25], "La27": [5.06, 0.09, 10.19], "La28": [9.08, 5.77, 5.07], "La29": [-0.38, 6.76, 2.0], "La30": [3.41, 9.26, 3.7], "La31": [6.19, -0.03, 6.46], "La32": [8.96, 0.56, 8.91], "La33": [5.91, 2.95, 1.12], "La34": [8.55, 9.72, 3.63], "La35": [10.47, 3.39, 11.4], "La36": [0.28, 0.66, 5.88], "La37": [0.44, 10.24, 2.09], "La38": [1.14, 11.13, 10.22], "La39": [2.35, 2.95, 2.93], "La40": [5.87, 7.34, 5.69], "La41": [8.49, 5.42, 9.06], "O42": [10.05, 6.24, 7.57], "O43": [7.8, 10.11, 7.71], "O44": [4.28, 4.52, 11.52], "O45": [10.02, 9.05, 0.05], "O46": [1.57, 4.68, 1.62], "O47": [5.45, 8.87, -0.49], "O48": [0.56, 2.77, 4.67], "O49": [4.42, 1.54, 6.82], "O50": [6.34, 4.17, 9.41], "O51": [10.55, 2.68, 1.72], "O52": [10.29, 0.15, 2.89], "O53": [5.69, 7.78, 2.22], "O54": [6.78, 5.72, 3.92], "O55": [6.08, 1.93, 11.24], "O56": [4.24, 6.98, 9.54], "O57": [7.68, 0.33, 4.65], "O58": [6.68, 1.51, 8.58], "O59": [2.32, 4.55, 4.65], "O60": [10.34, 9.75, 5.46], "O61": [2.46, 0.36, 2.83], "O62": [4.8, 9.48, 5.58], "O63": [2.11, 10.65, 0.44], "O64": [2.74, 9.44, 9.84], "O65": [7.03, 6.85, 7.61], "O66": [8.15, 7.94, 5.11], "O67": [3.2, 1.43, 9.42], "O68": [1.76, 11.21, 7.68], "O69": [3.74, 1.91, 0.81], "O70": [6.9, 5.05, 1.28], "O71": [7.93, 1.84, 2.27], "O72": [5.0, 10.03, 8.38], "O73": [-0.17, 7.5, 11.46], "O74": [1.76, 8.05, 2.31], "O75": [3.71, 7.02, 6.89], "O76": [9.73, 0.44, 0.22], "O77": [6.35, 2.88, 4.53], "O78": [10.95, 4.28, 6.1], "O79": [9.6, 5.23, -0.3], "O80": [10.29, 5.15, 3.21], "O81": [9.19, 2.9, 4.52], "O82": [7.48, 9.91, 1.35], "O83": [4.47, 4.18, 2.79], "O84": [6.51, 6.32, 10.75], "O85": [10.36, 9.87, 9.31], "O86": [1.48, 6.78, 8.87], "O87": [7.29, 10.44, 10.52], "O88": [0.49, 1.96, 10.84], "O89": [10.61, 8.47, 3.05], "O90": [1.66, 9.57, 5.23], "O91": [8.7, 2.83, 9.94], "O92": [10.01, 1.5, 6.92], "O93": [2.48, 7.03, 11.57], "O94": [4.65, 10.42, 1.75], "O95": [8.7, 7.77, 9.56], "O96": [3.88, 4.6, 8.82], "O97": [0.07, 7.25, 6.17], "O98": [4.83, 4.97, 5.63], "O99": [0.63, 4.86, 10.64], "O100": [8.22, 4.0, 6.88], "O101": [8.39, 7.03, 1.53], "O102": [3.68, 6.97, 4.21], "O103": [1.99, 5.31, 6.94], "O104": [1.78, 2.51, 6.96], "As105": [5.57, 4.39, 4.13]}}, "gap_in_hse06_ev": 5.2, "gap_in_r2scan_ev": 4.15, "levels": [{"charges": "+2/+1", "above_valence_edge_in_hse06_ev": 2.82, "below_conduction_edge_in_hse06_ev": 2.38, "above_valence_edge_in_r2scan_ev": 1.91}, {"charges": "+1/0", "above_valence_edge_in_hse06_ev": 1.3, "below_conduction_edge_in_hse06_ev": 3.9, "above_valence_edge_in_r2scan_ev": 0.5}, {"charges": "0/−1", "above_valence_edge_in_hse06_ev": 4.1, "below_conduction_edge_in_hse06_ev": 1.1, "above_valence_edge_in_r2scan_ev": 3.38}, {"charges": "+2/0", "above_valence_edge_in_hse06_ev": 2.06, "below_conduction_edge_in_hse06_ev": 3.14, "above_valence_edge_in_r2scan_ev": 1.21}], "vertical_levels": [{"from_charge": "+2", "to_charge": "+1", "above_valence_edge_in_hse06_ev": 5.03, "below_conduction_edge_in_hse06_ev": 0.17}, {"from_charge": "+1", "to_charge": "+2", "above_valence_edge_in_hse06_ev": 0.34, "below_conduction_edge_in_hse06_ev": 4.86}, {"from_charge": "+1", "to_charge": "0", "above_valence_edge_in_hse06_ev": 3.7, "below_conduction_edge_in_hse06_ev": 1.5}, {"from_charge": "−1", "to_charge": "0", "above_valence_edge_in_hse06_ev": 1.08, "below_conduction_edge_in_hse06_ev": 4.12}], "u_by_charge_in_hse06_ev": {"+1": -1.52, "0": 2.8}, "states_in_hse06": [{"charge": "+2", "unpaired_electrons": 0, "lowest_of_the_charges_tried_at_fermi_levels": "below 2.06 eV", "formation_energy_in_r2scan_ev": 3.13, "correction_included_in_hse06_ev": 0.66, "bonds_of_the_added_As": "O at 1.66, O at 1.68, O at 1.69, O at 1.72 Å", "unpaired_electrons_tried_in_either_method": [0], "starts": {"HSE06": 1, "r²SCAN": 11}, "largest_force_ev_per_angstrom": 0.04, "relaxed_positions_of_atoms_that_moved_over_0.15_angstrom": {"La21": [3.17, 6.34, 1.83], "La25": [5.65, 3.43, 7.39], "O59": [2.43, 4.44, 4.7], "O77": [6.33, 2.96, 4.39]}}, {"charge": "+1", "unpaired_electrons": 1, "carriers": "on or beside the defect", "formation_energy_in_r2scan_ev": 5.05, "correction_included_in_hse06_ev": 0.22, "bonds_of_the_added_As": "O at 1.73, O at 1.75, O at 1.83, O at 1.95 Å", "atoms_with_most_spin": [{"atom": "As105", "spin": 0.33}, {"atom": "O77", "spin": 0.23, "from_the_added_atom_angstrom": 1.8, "bonds": "Al at 1.82, As at 1.83, La at 2.77 Å"}, {"atom": "O54", "spin": 0.22, "from_the_added_atom_angstrom": 1.9, "bonds": "Al at 1.79, As at 1.95, La at 2.50, La at 2.60 Å"}, {"atom": "O83", "spin": 0.12, "from_the_added_atom_angstrom": 1.7, "bonds": "As at 1.73, La at 2.54, La at 2.62, La at 2.73 Å"}], "unpaired_electrons_tried_in_either_method": [1], "starts": {"HSE06": 1, "r²SCAN": 14}, "largest_force_ev_per_angstrom": 0.038, "relaxed_positions_of_atoms_that_moved_over_0.15_angstrom": {"O54": [6.84, 5.92, 3.92], "O59": [2.44, 4.42, 4.72], "O77": [6.26, 2.64, 4.73], "O98": [5.02, 4.91, 5.47], "As105": [5.81, 4.28, 4.04]}}, {"charge": "0", "unpaired_electrons": 0, "carriers": "on or beside the defect", "lowest_of_the_charges_tried_at_fermi_levels": "above 2.06 eV and below 4.10 eV", "formation_energy_in_r2scan_ev": 5.55, "bonds_of_the_added_As": "O at 1.76, O at 1.77, O at 1.80 Å", "unpaired_electrons_tried_in_either_method": [0, 2], "starts": {"HSE06": 1, "r²SCAN": 22}, "largest_force_ev_per_angstrom": 0.024, "relaxed_positions_of_atoms_that_moved_over_0.15_angstrom": {"La25": [5.81, 3.56, 7.36], "La39": [2.04, 2.9, 2.81], "O49": [4.55, 1.64, 6.86], "O54": [7.06, 6.01, 3.99], "O65": [6.89, 6.68, 7.65], "O66": [8.17, 8.09, 5.3], "O77": [6.24, 2.84, 4.4], "O98": [4.69, 4.71, 5.53], "As105": [4.55, 3.33, 4.39]}}, {"charge": "−1", "unpaired_electrons": 1, "carriers": "on or beside the defect", "lowest_of_the_charges_tried_at_fermi_levels": "above 4.10 eV", "formation_energy_in_r2scan_ev": 8.93, "correction_included_in_hse06_ev": -0.02, "bonds_of_the_added_As": "O at 1.76, O at 1.81 Å", "atoms_with_most_spin": [{"atom": "As105", "spin": 0.64}, {"atom": "O83", "spin": 0.12, "from_the_added_atom_angstrom": 1.8, "bonds": "As at 1.76, La at 2.42, La at 2.43 Å"}], "unpaired_electrons_tried_in_either_method": [1], "starts": {"HSE06": 1, "r²SCAN": 26}, "largest_force_ev_per_angstrom": 0.04, "relaxed_positions_of_atoms_that_moved_over_0.15_angstrom": {"Al10": [7.04, 2.71, 9.79], "Al11": [7.79, 1.79, 4.05], "Al17": [3.47, 0.12, 1.12], "La21": [3.19, 6.34, 1.88], "La25": [5.67, 3.52, 7.03], "La27": [5.1, 0.23, 10.24], "La33": [6.0, 2.87, 0.99], "La39": [1.97, 2.96, 2.91], "O53": [5.64, 7.65, 2.1], "O54": [7.05, 5.99, 3.99], "O55": [6.34, 1.98, 11.18], "O57": [7.86, 0.19, 4.7], "O61": [2.48, 0.55, 2.55], "O63": [2.1, 10.45, 0.41], "O66": [8.19, 8.08, 5.29], "O69": [4.2, 1.35, 0.11], "O75": [3.56, 7.14, 6.86], "O77": [6.27, 2.43, 4.72], "O83": [4.39, 3.01, 2.8], "O88": [0.57, 1.96, 10.97], "O90": [1.66, 9.66, 5.07], "O91": [8.77, 2.93, 9.8], "O94": [4.61, 10.23, 1.81], "O98": [4.77, 5.1, 5.87], "As105": [4.73, 1.79, 4.02]}}]}